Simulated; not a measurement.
{"formula": "TmTe", "space_group": "Fm-3m", "property": "relaxed structure and ground state", "method": {"name": "LDA+U (U = 5 eV on Tm)", "program": "dft", "in_general": "The crystal is relaxed with density functional theory in a plane-wave PAW code, using LDA+U, with spin. That is LDA, the local density approximation, with Dudarev's U of 5 eV on Sm, 5 eV on Tb and 5 eV on Tm. DFT starts from a learned potential's guess (PET-MAD or PET-OMat) where that lies near the starting structure, and from the starting structure too where the guess goes far. A few collinear magnetic orders are tried wherever a moment survives, and the relaxation keeps the starting symmetry unless such an order, or an order of the orbitals, lowers it. All this is at 0 K, for perfectly ordered crystals, without zero-point energy, spin–orbit coupling or long-range dispersion forces.", "caveats": ["The formation energy may be measured from another state of elemental Tm than the real one, which is trivalent (Temmerman et al., arXiv:cond-mat/0610263). With 4f in the valence, our tests mostly made that metal partly or wholly divalent.", "The U of 5 eV was chosen here among published values, partly by the measured gaps of the lanthanides' sesquioxides, of which this crystal isn't one.", "Its ground states have the 4f electrons of Tm in the valence, without multiplets, so a moment is a spin moment alone. The real Tm²⁺ ion also has a larger orbital moment."]}, "notes": ["The formation energy may be measured from another state of elemental Tm than the real one, which is trivalent (Temmerman et al., arXiv:cond-mat/0610263). With 4f in the valence, our tests mostly made that metal partly or wholly divalent."], "caution": "Some of these results are doubtful; see the notes after them.", "values": {"volume_Å3_per_atom": 29.56, "density_g_per_cm3": 8.33, "formation_energy_eV_per_atom": -1.642, "band_gap_eV": 0.0, "magnetic_order": "ferromagnetic", "net_spin_moment_μB_per_formula_unit": 1.0, "largest_atomic_spin_moment_μB": 1.01}, "structure": {"cell": {"a": 6.184}, "sites": [["Tm", "4a", 0, 0, 0], ["Te", "4b", 0.5, 0.5, 0.5]], "relaxed_in": "LDA+U (U = 5 eV on Tm)", "starting_structure": "a measured one from the Crystallography Open Database", "before_relaxation": {"space_group": "Fm-3m", "cell": {"a": 6.338}, "sites": [["Tm", "4a", 0, 0, 0], ["Te", "4b", 0.5, 0.5, 0.5]]}}, "measured": ["Measured at an unlisted temperature: a = 6.338 Å (Abdusalyamova et al., Journal of Alloys and Compounds 205, 107, 1994; COD 1539394). The relaxed volume is 7.1% smaller."], "notes_on_the_results": {"notes": ["Relaxed TmTe: space group Fm-3m, 2 atoms in the primitive cell, 29.56 Å³ per atom, 8.33 g/cm³", "Neighbours: Tm has 6 Te at 3.09 Å [TmTe₆ octahedron]. Te has 6 Tm at 3.09 Å.", "DFT ends in this structure both from the starting structure and from a learned potential's guess.", "Formation energy: −1.642 eV per atom, from bcc Tm (space group Im-3m, not its usual form, antiferromagnetic in LDA+U) and trigonal Te (space group P3_121).", "Tm's 4f electrons are in the valence, without spin–orbit coupling or multiplets, so its moment is a spin moment alone. The real Tm²⁺ ion also has a larger orbital moment.", "Magnetism: undecided, since the lowest states are too close to rank with confidence. One has opposed spins and no net moment, and the results here are for another, which is ferromagnetic, with a net moment of 1.00 μB per formula unit (μ₀M = 0.197 T). The pairs that Te bridges at over 140° are Tm–Te–Tm at 6.18 Å (180°). The moments within atomic spheres, whose radii are about 0.4 of each atom's shortest bond and so grow with it, are Tm 1.01 μB.", "No state is clearly lower than this one, of those found from five collinear starts. On the structure relaxed from parallel spins, rougher runs with fewer k-points give the states these energies in meV per Tm, by the share of Tm–Tm pairs that are opposed: half at 4.37 Å and all at 6.18 Å, −0.3; 2/3 at 4.37 Å and 1/3 at 6.18 Å, −0.2; 2/3 at 4.37 Å and none at 6.18 Å, −0.2; parallel, 0. With each relaxed and with the full k-points, the best other state lies 0.3 meV per Tm lower. That is within these runs' error, and here parallel spins are shown. The list leaves out the state without moments, which lies at +2095.", "Occupations of the f shells' natural orbitals, out of 1 for each spin, with U = 5 eV on Tm: Tm, majority 1.00 × 7 and minority 1.00 × 3, 0.99 × 3, 0.00.", "These electrons may settle in several states, and this is the lowest that a search found in this cell. A run that starts from free atoms' orbitals, with high parallel spins, ends instead in another metallic state. Before any relaxation, that lies 726 meV per atom above the lowest state that a search of the orbitals finds.", "Band gap (LDA+U): none, or under 0.05 eV, as the valence and conduction bands touch or nearly do. They are at most 0.04 eV apart, and the search goes no further. The density of states at the Fermi level, averaged over about 0.1 eV, is under 0.02 per eV per atom. It is on the verge of being a half-metal, and isn't counted as one: the minority spin has a gap of 0.08 eV, with the Fermi level within 0.05 eV of its lower edge."]}, "run_times": {"this_calculation": ["The learned potential PET-OMat, first guess at the structure, which DFT may not use (2 atoms): 6 s on 4 vCPUs (AMD EPYC).", "LDA+U single point, 13 runs: from 2 s (2 atoms, 5×5×5 k-mesh, spin-polarised, light settings) to 75 s (8 atoms, 256 k-points, spin-polarised, light settings) on 4 vCPUs (Intel Xeon), summing to 4.0 min.", "LDA+U search for the lowest filling of the orbitals, 3 runs (2 atoms, 4×4×4 k-mesh, spin-polarised, light settings): 2 to 12 s each on 4 vCPUs (Intel Xeon), summing to 18 s.", "LDA+U relaxation, 4 runs (2 atoms, spin-polarised): from 19 s (5×5×5 k-mesh, 4 steps) to 2.0 min (12×12×12 k-mesh, 7 steps) on 4 vCPUs (Intel Xeon), summing to 4.7 min.", "LDA+U relaxation (4 atoms, 2,048 k-points, spin-polarised, 3 steps): 83 s on 16 vCPUs (Intel Xeon).", "LDA+U single point with band energies, 5 runs (2 atoms, 16×16×16 k-mesh, spin-polarised): from 16 s (bands at 11 k-points) to 52 s (bands at 376 k-points) on 4 vCPUs (Intel Xeon), summing to 2.6 min.", "Together these used 69 vCPU-minutes."]}}